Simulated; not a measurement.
{"formula": "Ba4RhO6", "space_group": "R-3c", "property": "phonon spectrum", "method": {"name": "harmonic phonons by finite displacements in r²SCAN", "program": "The DFT code for the forces and phonopy 4.13 for the interpolation, with our own scripts for the force constants and sums", "known_error": "In our tests of r²SCAN on magnetic insulators, mostly with a U, the highest optical frequency at Γ, without any longitudinal shift, was typically 1% from the measured one and at worst 35% (17 crystals), and the entropy, which lacks the spins' part, up to 22% too low (4)."}, "notes": ["The force constants are from frozen waves at 6 distinct wavevectors, on a superlattice that is at least 14 Å across.", "Its magnetic state has less symmetry than its space group, as has any distortion that comes with it, which can split modes, and where it makes two kinds of one named point, the softer is listed.", "The sums over the modes are given whether or not the crystal survives to each temperature, and leave out anharmonicity, thermal expansion and the spins' part.", "An instability between the calculated wavevectors could be missed, as could a weak one to a uniform strain.", "The Debye temperature is that of a Debye spectrum with the same mean frequency, and can lie far from the usual one, which rests on the sound waves.", "The dispersion's lines are in the reciprocal axes of the conventional cell, and run from Γ up to the wave that doubles the primitive cell. A point with * is interpolated, which is least sure for the lowest branches, and can make a real mode imaginary. The moments make some equivalent directions unlike. Each line is only one of those, and its indices don't say which. Without the LO–TO splitting, its longitudinal modes may be too low at ζ = 0, and any interpolated point is less sure.", "Wavevectors q are in the reciprocal axes of the conventional cell.", "The remaining notes are on the crystal's structure and ground state.", "r²SCAN can choose the wrong magnetic order, or give one to a crystal that really has none."], "caution": "Some of these results are doubtful; see the notes after them.", "values": {"has_imaginary_modes": false, "highest_frequency_cm-1": 511, "optical_frequencies_at_gamma_cm-1": [54, 54, 79, 79, 80, 80, 81, 82, 92, 96, 97, 102, 111, 116, 117, 117, 119, 122, 131, 135, 139, 142, 150, 152, 152, 167, 182, 186, 208, 233, 238, 258, 260, 261, 283, 292, 299, 307, 307, 310, 319, 326, 340, 349, 355, 357, 360, 363, 363, 370, 373, 394, 397, 400, 401, 414, 419, 423, 431, 453, 454, 458, 508], "frequencies_at_zone_boundary_cm-1": {"q = (1/2, 0, 1/2)": [43, 45, 54, 54, 75, 77, 84, 85, 86, 87, 89, 90, 94, 96, 99, 100, 106, 106, 115, 118, 126, 128, 132, 133, 144, 145, 153, 159, 185, 188, 192, 193, 243, 245, 250, 251, 274, 277, 304, 304, 308, 311, 320, 320, 331, 332, 344, 349, 357, 363, 364, 370, 375, 375, 379, 390, 400, 401, 418, 423, 429, 430, 437, 442, 497, 501], "q = (0, 1/2, 1)": [46, 58, 67, 69, 70, 70, 73, 77, 78, 81, 90, 97, 98, 100, 103, 104, 105, 109, 112, 117, 121, 128, 132, 141, 143, 144, 149, 175, 186, 186, 187, 191, 228, 239, 248, 268, 276, 282, 303, 309, 316, 317, 322, 323, 327, 330, 341, 342, 357, 363, 365, 370, 376, 380, 381, 383, 396, 402, 408, 427, 428, 429, 448, 451, 491, 505], "q = (0, 0, 3/2)": [67, 67, 70, 70, 77, 77, 78, 78, 80, 80, 88, 88, 93, 93, 96, 96, 111, 111, 117, 117, 122, 122, 136, 136, 152, 152, 156, 156, 182, 182, 191, 191, 240, 240, 246, 246, 283, 283, 311, 311, 316, 316, 316, 316, 327, 327, 340, 340, 359, 359, 367, 367, 374, 374, 377, 377, 387, 387, 412, 412, 462, 462, 469, 469, 478, 478]}, "dispersion_cm-1": {"(ζ, 0, 0)": {"ζ = 0": [0, 0, 0, 54, 54, 79, 79, 80, 80, 81, 82, 92, 96, 97, 102, 111, 116, 117, 117, 119, 122, 131, 135, 139, 142, 150, 152, 152, 167, 182, 185, 208, 233, 238, 258, 260, 261, 283, 292, 299, 307, 307, 310, 319, 326, 340, 349, 355, 357, 360, 363, 363, 369, 373, 394, 397, 400, 401, 414, 419, 423, 431, 453, 454, 458, 508], "ζ = 3/4*": [53, 57, 62, 64, 75, 77, 77, 78, 80, 84, 88, 88, 92, 95, 102, 105, 106, 108, 118, 120, 124, 128, 132, 139, 146, 150, 152, 164, 180, 182, 191, 191, 232, 239, 247, 261, 276, 282, 304, 308, 312, 315, 319, 321, 327, 329, 337, 351, 358, 363, 369, 371, 372, 374, 379, 383, 388, 399, 413, 425, 426, 436, 453, 458, 490, 502], "ζ = 3/2": [46, 58, 67, 69, 70, 70, 73, 77, 78, 81, 90, 97, 98, 100, 103, 104, 105, 109, 112, 117, 121, 128, 132, 141, 143, 144, 149, 175, 186, 186, 187, 191, 228, 239, 248, 268, 276, 282, 303, 309, 316, 317, 322, 323, 327, 330, 341, 342, 357, 363, 365, 370, 376, 380, 381, 383, 396, 402, 408, 427, 428, 429, 448, 451, 491, 505]}, "(ζ, ζ, 0)": {"ζ = 0": [0, 0, 0, 54, 54, 79, 79, 80, 80, 81, 82, 92, 96, 97, 102, 111, 116, 117, 117, 119, 122, 131, 135, 139, 142, 150, 152, 152, 167, 182, 185, 208, 233, 238, 258, 260, 261, 283, 292, 299, 307, 307, 310, 319, 326, 340, 349, 355, 357, 360, 363, 363, 369, 373, 394, 397, 400, 401, 414, 419, 423, 431, 453, 454, 458, 508], "ζ = 1/3*": [43, 51, 54, 63, 72, 75, 79, 80, 81, 85, 90, 90, 93, 96, 102, 104, 104, 110, 114, 124, 125, 127, 128, 140, 148, 149, 153, 165, 179, 184, 190, 192, 232, 245, 245, 266, 277, 279, 296, 300, 312, 313, 318, 321, 326, 339, 343, 350, 358, 364, 366, 368, 372, 376, 379, 383, 399, 408, 410, 420, 424, 432, 443, 452, 493, 510], "ζ = 1/2": [48, 57, 68, 70, 71, 72, 72, 78, 79, 80, 90, 93, 97, 99, 100, 101, 108, 109, 111, 122, 123, 129, 130, 143, 145, 146, 147, 169, 183, 185, 187, 190, 227, 243, 245, 271, 273, 282, 298, 300, 310, 317, 319, 328, 328, 330, 336, 352, 362, 365, 365, 365, 372, 374, 375, 376, 400, 406, 409, 429, 430, 431, 438, 446, 500, 511]}, "(0, 0, ζ)": {"ζ = 0": [0, 0, 0, 54, 54, 79, 79, 80, 80, 81, 82, 92, 96, 97, 102, 111, 116, 117, 117, 119, 122, 131, 135, 139, 142, 150, 152, 152, 167, 182, 185, 208, 233, 238, 258, 260, 261, 283, 292, 299, 307, 307, 310, 319, 326, 340, 349, 355, 357, 360, 363, 363, 369, 373, 394, 397, 400, 401, 414, 419, 423, 431, 453, 454, 458, 508], "ζ = 3/4*": [45, 45, 64, 64, 72, 75, 77, 79, 81, 82, 82, 87, 92, 96, 103, 110, 114, 114, 119, 121, 123, 128, 132, 134, 146, 146, 155, 157, 176, 183, 190, 197, 233, 236, 254, 255, 270, 283, 304, 305, 312, 314, 318, 321, 327, 328, 341, 351, 360, 361, 367, 373, 375, 377, 378, 387, 394, 399, 414, 422, 426, 429, 436, 477, 483, 494], "ζ = 3/2": [67, 67, 70, 70, 77, 77, 78, 78, 80, 80, 88, 88, 93, 93, 96, 96, 111, 111, 117, 117, 122, 122, 136, 136, 152, 152, 156, 156, 182, 182, 191, 191, 240, 240, 246, 246, 283, 283, 311, 311, 316, 316, 316, 316, 327, 327, 340, 340, 359, 359, 367, 367, 374, 374, 377, 377, 387, 387, 412, 412, 462, 462, 469, 469, 478, 478]}}, "density_of_states": {"bin_width_cm-1": 40, "percent_of_modes": [1, 11, 18, 12, 7, 2, 6, 9, 9, 13, 7, 3, 3]}, "mean_frequency_cm-1": 238, "mean_frequency_by_element_cm-1": {"Ba": 103, "Rh": 232, "O": 329}, "debye_temperature_of_the_mean_frequency_K": 456, "widest_gap_cm-1": 19, "branch_groups": [{"branches": 32, "range_cm-1": [0, 208], "kinetic_energy_percent": {"Ba": 74, "O": 14, "Rh": 12}}, {"branches": 6, "range_cm-1": [227, 284], "kinetic_energy_percent": {"O": 96}}, {"branches": 28, "range_cm-1": [292, 511], "kinetic_energy_percent": {"O": 91}}], "zero_point_energy_meV_per_atom": 44.2, "vibrational_free_energy_meV_per_atom": {"50 K": 44, "100 K": 41, "200 K": 25, "298 K": 0, "600 K": -116, "1000 K": -328}, "vibrational_entropy_J_per_K_mol_atoms": {"50 K": 3.1, "100 K": 9.2, "200 K": 20.0, "298 K": 28.2, "600 K": 44.4, "1000 K": 56.9}, "isochoric_heat_capacity_J_per_K_mol_atoms": {"50 K": 5.9, "100 K": 12.0, "200 K": 19.0, "298 K": 21.8, "600 K": 24.1, "1000 K": 24.6}, "isochoric_specific_heat_at_298_K_J_per_g_K": 0.321, "mean_on_site_force_constant_N_per_m": {"Ba": 102, "Rh": 425, "O": 110}, "rms_displacement_along_one_axis_at_298_K_Å": {"Ba": 0.09, "Rh": 0.066, "O": 0.094}, "rms_displacement_along_one_axis_at_0_K_Å": {"Ba": 0.037, "Rh": 0.032, "O": 0.061}, "rms_displacement_by_axis_at_298_K_Å": {"Ba": {"c": 0.088, "perpendicular to c": 0.091}, "Rh": {"c": 0.063, "perpendicular to c": 0.068}, "O": {"c": 0.092, "perpendicular to c": 0.095}}}, "structure": {"cell": {"a": 10.223, "c": 12.652}, "sites": [["Ba", "6a", 0, 0, 0.25], ["Ba", "18e", 0.3691, 0, 0.25], ["Rh", "6b", 0, 0, 0], ["O", "36f", 0.0219, 0.176, 0.4064]], "relaxed_in": "r²SCAN", "starting_structure": "a calculated one from the Alexandria database"}, "ground_state": {"method": "r²SCAN", "program": "dft", "energy_above_hull_meV_per_atom": 0, "magnetic_order": "antiferromagnetic"}, "notes_on_the_results": {"notes": ["With so small a gap the electrons are smeared by 0.15 eV, as a metal's are, which can put some of them across it.", "The band gap in r²SCAN is too small for Born charges, so the LO–TO splitting is left out near Γ, and the top of each band of modes may be too low. So may the highest frequency, and any gap between the bands may be too wide or not be real.", "The zone's boundary is listed only where a wave doubles the cell. The softest mode there has 89% of its kinetic energy on Ba. Ba moves furthest.", "The forces are those of its calculated antiferromagnetic order at 0 K.", "The remaining notes are on the crystal's structure and ground state.", "A distortion to a lower symmetry strains the crystal by up to 0.5% and shifts atoms by up to 0.05 Å, which is averaged out in the structure that is given.", "Without a U, the gap in r²SCAN of a compound with moments on an open d shell can be several times too narrow.", "The ground state leaves out spin–orbit coupling, which is strong on Rh, and can change or remove the moments, and with them the order and any gap."]}, "run_times": {"this_property": ["r²SCAN single point, 161 runs (spin-polarised): from 46 s (44 atoms, 64 k-points) to 4.1 min (88 atoms, 32 k-points) on 16 vCPUs, summing to 6.7 h.", "phonopy, phonon spectrum and thermal properties from given force constants (22 atoms): 2 s on 4 vCPUs (AMD EPYC).", "phonopy, phonon density of states from given force constants (22 atoms): 2 s on 4 vCPUs (AMD EPYC).", "phonopy, phonon dispersion from given force constants (22 atoms): 1 s on 4 vCPUs (AMD EPYC).", "Together these used 108 vCPU-hours."]}}